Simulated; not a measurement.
{"reaction": "PH2(OEt) → PH2(OH) + C2H4", "what": "Loss of an alkene from OEt in ethoxyphosphine, in the gas", "ligands": {"OEt": "ethoxo", "OH": "hydroxo"}, "about": "Each species is calculated as one uncharged molecule in vacuum, in its lowest form found, whatever its form in a real solid, liquid or vapour. Molecules are chosen to fill series, and some have never been made.", "series": ["Loss of an alkene from OEt in MH2(OEt), in the gas", "Loss of an alkene from X in PH2X, in the gas"], "method": {"program": "The DFT code, in Gaussian basis sets, with all electrons and scalar relativity (X2C).", "structures": "Shapes, conformers and spins were searched with the learned potential OrbMol-v2. The lowest few of each spin were then relaxed in PBE0-D3(BJ), which also gave the harmonic vibrations. That used x2c-TZVPPall on C and H, and the energies' basis on other atoms.", "energies": "Single points on those structures, each with a search for lower electronic states, in x2c-TZVPPall (quadruple zeta from K on) with added diffuse functions, and with no counterpoise correction. Open shells are unrestricted, and so is a singlet where that lowers it. Each species has the spin that is lowest in ωB97M-V, which is the main method. ωB97M(2) is a double hybrid.", "CCSD(T)": "On restricted Hartree–Fock orbitals, in x2c-TZVPPall, plus MP2's change on going to x2c-QZVPPall with added diffuse functions. Hf to Hg instead have cc-pwCVTZ-PP and cc-pwCVQZ-PP, with core potentials. The valence is correlated, with any shells just under it, and the rest is frozen. It isn't extrapolated to a complete basis.", "thermal_terms": "An ideal gas at 1 bar, of rigid rotors with PBE0-D3(BJ)'s unscaled harmonic vibrations. The entropy of modes under about 100 cm⁻¹ is damped by Grimme's formula. Only one conformer counts, so entropies and free energies of floppy molecules are rough. All the methods share these terms, and the spin–orbit shift.", "charges_and_bond_orders": "Intrinsic charges and spin populations come from the DFT code's own form of intrinsic atomic orbitals, and bond orders are Wiberg–Mayer indices in similar orbitals.", "spin_orbit_coupling": "Only degenerate radicals' first-order lowering is counted, from their PBE0 orbitals, or for a free atom from the DFT code's built-in PBE atom."}, "check_against_measurements": "This kind of step is unchecked, as the check had no such case. On 16 measured enthalpies of reductive elimination (of H2, CH4, SiH4 or a halogen, mostly from groups 13 and 14), ωB97M-V is off by a mean of 11 kJ/mol (3.7%), and passes the marks that were set beforehand.", "check_of_the_search": "Of 139 random reactions that were searched again, with 2.5 times the effort and other random starts, 0 of 263 species and 2 of 32 saddles came out over 4 kJ/mol lower. The largest fall in a barrier was 41 kJ/mol (13%). The reaction enthalpies moved by a mean of 0.1 kJ/mol (0.04%). That leaves out 1 whose repeat hadn't ended.", "products_less_reactants": {"enthalpy_at_298_K_kJ_per_mol": {"ωB97M-V": 71.9, "PBE0-D3(BJ)": 83.6, "r²SCAN-D4": 77.6, "ωB97M(2)": 74.4, "CCSD(T)": 67.3}, "agreement": "The 5 values agree on its sign. They span 16 kJ/mol, or 23% of ωB97M-V's.", "its_parts_kJ_per_mol": {"ωB97M-V electronic energy": 82.5, "spin–orbit shift": 0.0, "PBE0-D3(BJ) zero-point energy": -15.0, "heating to 298 K": 4.4}, "PBE0-D3(BJ)_entropy_at_298_K_J_per_mol_K": 157, "ωB97M-V_Gibbs_energy_at_1_bar_kJ_per_mol": {"298 K": 25, "500 K": -8, "700 K": -40}, "D3(BJ)_dispersion's_part_of_PBE0's_value_kJ_per_mol": 6.8}, "barrier": {"path": "One step, in the reactant's spin, in which a hydrogen moves from the alkyl group's second carbon to the ligand's donor atom, whose bond to that group breaks. No other mechanism was searched, and one may be faster.", "search": "It's the lowest found in 24 tries with the learned potential OrbMol-v2, refined in PBE0-D3(BJ). It was followed downhill to both sides in PBE0-D3(BJ) too.", "check_against_measurements": "This kind of step is unchecked, as the check had no such case. A check on 9 measured activation energies (of β-hydride elimination from alkyls of B, Al and Ga, and of the decay of SiH4, Si2H6 and GeH4) missed its marks, as only 5 gave a saddle in PBE0. With ωB97M-V added for such saddles, 9 of the same cases give one, and ωB97M-V is off by a mean of 10 kJ/mol (6.3%), and most on Si2H6, whose saddle lies under its products. Its changes between like molecules are 83% off, and too few are clear for a verdict.", "from_the_separate_reactants_to_the_saddle_without_tunnelling": {"enthalpy_at_298_K_kJ_per_mol": {"ωB97M-V": 263.3, "PBE0-D3(BJ)": 252.8, "r²SCAN-D4": 232.8, "ωB97M(2)": 265.3, "CCSD(T)": 265.6}, "agreement": "The 5 values agree on its sign. They span 33 kJ/mol, or 12% of ωB97M-V's.", "its_parts_kJ_per_mol": {"ωB97M-V electronic energy": 285.3, "spin–orbit shift": 0.0, "PBE0-D3(BJ) zero-point energy": -22.9, "heating to 298 K": 1.0}, "PBE0-D3(BJ)_entropy_at_298_K_J_per_mol_K": 9, "ωB97M-V_Gibbs_energy_at_1_bar_kJ_per_mol": {"298 K": 261, "500 K": 259, "700 K": 257}, "D3(BJ)_dispersion's_part_of_PBE0's_value_kJ_per_mol": 0.3}, "saddle_in_PBE0-D3(BJ)": {"imaginary_wavenumber_cm⁻¹": 1527, "breaking": [{"bond": "C–H", "length_Å": 1.312, "order": 0.45}, {"bond": "O–C", "length_Å": 2.048, "order": 0.39}], "forming": [{"bond": "O–H", "length_Å": 1.334, "order": 0.33}], "moving_hydrogen's_intrinsic_charge_e": 0.34, "centre's_intrinsic_charge_e": 0.48, "atoms_Å": "P 0.000 0.000 0.000; H 1.144 -0.199 -0.834; H -0.368 1.197 -0.691; C -2.722 -2.771 -1.073; C -2.107 -2.023 -2.076; O -1.046 -1.073 -0.605; H -1.938 -2.026 -0.329; H -2.414 -3.800 -0.930; H -3.743 -2.531 -0.799; H -2.554 -1.118 -2.465; H -1.230 -2.384 -2.596"}}, "rates": {"method": "Transition-state theory for this one path, with no tunnelling or recrossing. It's capped where the step or its reverse would outrun the collisions of hard spheres 5 Å across. It's the forward rate alone, in the high-pressure limit, so a small molecule at a reactor's pressure can be far slower, and a surface far faster. The rates aren't checked against measurements, and an error of 10 kJ/mol changes one 8-fold at 300 °C. The methods share their entropies, whose error can be tenfold too, and isn't in the spread.", "200 °C": {"log10_of_the_rate_per_s": {"ωB97M-V": -15.6, "PBE0-D3(BJ)": -14.5, "r²SCAN-D4": -12.3, "ωB97M(2)": -15.8, "CCSD(T)": -15.9}, "spread_across_methods_in_powers_of_ten": 3.6, "in_ωB97M-V": {"set_by": "the saddle", "ΔH_kJ_per_mol": 265, "log10_of_the_prefactor_of_exp(−ΔH/RT)_per_s": 13.6}}, "300 °C": {"log10_of_the_rate_per_s": {"ωB97M-V": -10.5, "PBE0-D3(BJ)": -9.5, "r²SCAN-D4": -7.7, "ωB97M(2)": -10.6, "CCSD(T)": -10.7}, "spread_across_methods_in_powers_of_ten": 3.0, "in_ωB97M-V": {"set_by": "the saddle", "ΔH_kJ_per_mol": 265, "log10_of_the_prefactor_of_exp(−ΔH/RT)_per_s": 13.7}}, "400 °C": {"log10_of_the_rate_per_s": {"ωB97M-V": -6.8, "PBE0-D3(BJ)": -6.0, "r²SCAN-D4": -4.4, "ωB97M(2)": -7.0, "CCSD(T)": -7.0}, "spread_across_methods_in_powers_of_ten": 2.5, "in_ωB97M-V": {"set_by": "the saddle", "ΔH_kJ_per_mol": 266, "log10_of_the_prefactor_of_exp(−ΔH/RT)_per_s": 13.8}}}, "species": [{"species": "PH2(OEt)", "name": "ethoxyphosphine", "formula": "C2H7OP", "spin": "singlet", "starts_relaxed": {"by the learned potential": 32, "by DFT, until clearly higher": 2}, "in_PBE0-D3(BJ)": {"bonds_to_the_centre": [{"ligand": "H", "count": 2, "distances_Å": {"P–H": 1.433}, "bond_order": 0.94, "relaxed_force_constant_N_per_m": 305, "ligand's_intrinsic_charge_e": -0.05}, {"ligand": "OEt", "count": 1, "distances_Å": {"P–O": 1.634}, "bond_order": 0.87, "relaxed_force_constant_N_per_m": 440, "ligand's_intrinsic_charge_e": -0.38}], "angles_degrees": {"H–P–H": [91], "H–P–O": [100]}, "centre's_charge_e": {"intrinsic": 0.49, "Bader": 1.81}, "dipole_moment_D": 1.9, "highest_filled_level_eV": -7.44, "orbital_gap_eV": 7.11, "zero_point_energy_kJ_per_mol": 232.0, "entropy_at_298_K_J_per_mol_K": 313, "strongest_harmonic_infrared_bands_[cm⁻¹,km/mol]": [[772, 51], [954, 103], [1109, 144], [1137, 50], [2309, 202]], "atoms_Å": "P 0.000 0.000 0.000; H 1.020 -0.674 -0.747; H -0.489 0.633 -1.189; C -2.456 -3.026 -0.560; C -1.441 -1.993 -0.973; O -1.091 -1.206 0.157; H -2.049 -3.678 0.214; H -2.736 -3.640 -1.418; H -3.355 -2.547 -0.169; H -1.841 -1.336 -1.755; H -0.535 -2.466 -1.372"}}, {"species": "PH2(OH)", "name": "hydroxyphosphine", "formula": "H3OP", "spin": "singlet", "starts_relaxed": {"by the learned potential": 24, "by DFT, until clearly higher": 4}, "in_PBE0-D3(BJ)": {"bonds_to_the_centre": [{"ligand": "H", "count": 2, "distances_Å": {"P–H": 1.422}, "bond_order": 0.96, "relaxed_force_constant_N_per_m": 318, "ligand's_intrinsic_charge_e": -0.02}, {"ligand": "OH", "count": 1, "distances_Å": {"P–O": 1.657}, "bond_order": 0.85, "relaxed_force_constant_N_per_m": 416, "ligand's_intrinsic_charge_e": -0.4}], "angles_degrees": {"H–P–H": [92], "H–P–O": [98]}, "centre's_charge_e": {"intrinsic": 0.45, "Bader": 1.8}, "dipole_moment_D": 0.69, "highest_filled_level_eV": -7.36, "orbital_gap_eV": 6.64, "zero_point_energy_kJ_per_mol": 82.9, "entropy_at_298_K_J_per_mol_K": 251, "strongest_harmonic_infrared_bands_[cm⁻¹,km/mol]": [[267, 88], [814, 121], [1134, 58], [2373, 166], [3912, 120]], "atoms_Å": "P 0.000 0.000 0.000; H 0.657 -1.185 0.434; H 1.167 0.786 0.209; O -0.795 0.366 1.407; H -1.708 0.579 1.210"}}, {"species": "C2H4", "name": "ethylene", "formula": "C2H4", "smiles": "C=C", "spin": "singlet"}], "run_times": ["search over shapes, conformers and spins, with the learned potential OrbMol-v2, 3 runs (5 to 11 atoms): 13 to 28 s each on 4 vCPUs (AMD EPYC).", "PBE0-D3(BJ) relaxations and vibrations, in the DFT code, 3 runs (5 to 11 atoms): 10 to 64 s each on 4 vCPUs (AMD EPYC).", "single points in four functionals, with PBE0's charges and bond orders, in the DFT code, 4 runs (5 to 11 atoms): 17 to 59 s each on 4 vCPUs (AMD EPYC).", "CCSD(T) in a triple-zeta basis, and MP2 in a quadruple-zeta one, in the DFT code, 2 runs (11 atoms): 30 to 40 s each on 8 vCPUs (AMD EPYC).", "CCSD(T) in a triple-zeta basis, and MP2 in a quadruple-zeta one, in the DFT code, 2 runs (5 to 6 atoms): 4 to 5 s each on 4 vCPUs (AMD EPYC).", "search for the saddle point, with the learned potential OrbMol-v2 (11 atoms): 177 s on 4 vCPUs (AMD EPYC).", "PBE0-D3(BJ) saddle search and vibrations, in the DFT code (11 atoms): 140 s on 4 vCPUs (AMD EPYC)."]}